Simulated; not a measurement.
{"material": "amorphous AlGaO₃ on 4H-SiC", "family": "amorphous insulators on GaN and silicon carbide", "design": {"channel": "4H-SiC", "host": "Al", "guest": "Ga", "share": 0.5, "nitrogen": 0}, "what": "one cell of amorphous AlGaO₃", "formula": "Al25Ga25O75", "method": "Quenched from the melt with the learned potential PET-MAD, which also gave the vibrations, and relaxed with its cell in r²SCAN (our DFT code). The gap with vibrations is from one snapshot, so its difference from the gap at rest is noisy. A gap is at Γ. It passes over one filled level for every 20 anions, and up to as many empty ones that are spread over fewer than ten atoms. The optical permittivity is from r²SCAN in VASP.", "check_against_measurements": {"summary": "Barriers for holes were compared with 18 photoemission values from three groups, mostly of simple oxides on GaN. A change of insulator within one group's values was 0.63 eV off, against 1.03 eV for predicting no change, but among the metal oxides alone it was hardly better than predicting no change. Barriers for electrons failed the same check (1.6 eV off, no better than no change), and oxynitrides, the interface's own dipole and the other properties are unchecked.", "properties": {"barrier for holes": {"bar": "missed, with an error in a change of 0.63 eV, where 0.5 was allowed and predicting no change gives 1.03", "least_change_taken_as_resolved": "0.65 eV"}}, "failed": {"barrier for electrons": "an error in a change of 1.63 eV, against a bar of 0.50 and 1.60 for predicting no change"}}, "known_limit": "Against 12 measured cases on GaN and SiC, ten of this method's conduction edges were within about 0.8 eV, as often high as low. MgO's was about 3 eV too low, and that of an oxide of Al and Ti 1.5 eV too high. So a change in the barrier for electrons between insulators was no better than predicting none.", "caveats": ["By our own rule, a cell is partly crystallised if its cations' strongest Bragg peak is over half a perfect crystal's. Glassy ones have 0.15 to 0.4 of it, and some lie between.", "The hybrid's gaps of these glasses can miss those of real films by about 2 eV either way. Silica's is 9.9 eV against a measured 8.9 (Afanas'ev and Stesmans, 2000), and MgO's barriers on GaN are 2.3 eV for holes and 0.1 for electrons, against a measured 1.2 and 2.8 (Supardan and colleagues, 2019)."], "quench_ps": 15.0, "partly_crystallised": false, "density_g_cm3": 4.082, "optical_permittivity_zz": 3.074, "gap_ev": {"r2scan": 3.266, "hse06": 4.392, "dielectric_dependent_pbe0": 5.903, "dielectric_dependent_pbe0_with_vibrations": 5.781}, "cations": {"Al": {"anions_around": 4.48, "median_bond_angstrom": 1.799}, "Ga": {"anions_around": 4.48, "median_bond_angstrom": 1.884}}, "largest_force_left_ev_angstrom": 0.025, "structure_from_learned_potential": {"lattice_angstrom": [[11.404, 0.0, 0.0], [0.0, 11.404, 0.0], [0.0, 0.0, 11.404]], "sites_fractional": [["O", 0.0135, 0.8452, 0.7286], ["O", 0.8997, 0.6965, 0.5834], ["O", 0.669, 0.6753, 0.727], ["O", 0.8781, 0.0134, 0.3154], ["Al", 0.3802, 0.4475, 0.7955], ["O", 0.4002, 0.1857, 0.6338], ["Al", 0.9054, 0.1648, 0.2931], ["O", 0.0952, 0.1053, 0.1916], ["Al", 0.8141, 0.6953, 0.1402], ["O", 0.4189, 0.7424, 0.7063], ["O", 0.1934, 0.1419, 0.5034], ["O", 0.8739, 0.4574, 0.0339], ["Ga", 0.7126, 0.0273, 0.3346], ["O", 0.878, 0.7621, 0.3412], ["Al", 0.6523, 0.3076, 0.2863], ["O", 0.1069, 0.5959, 0.6523], ["Al", 0.6809, 0.7302, 0.8724], ["Al", 0.1575, 0.8666, 0.7988], ["Al", 0.2973, 0.9916, 0.9417], ["Al", 0.2455, 0.2501, 0.6044], ["Ga", 0.0187, 0.1808, 0.5531], ["Ga", 0.522, 0.6363, 0.6493], ["Ga", 0.743, 0.0237, 0.8159], ["Ga", 0.2537, 0.363, 0.1866], ["O", 0.2796, 0.967, 0.0985], ["Al", 0.4407, 0.4866, 0.0235], ["Ga", 0.9148, 0.9436, 0.6563], ["O", 0.058, 0.8503, 0.1971], ["Al", 0.7962, 0.6199, 0.6626], ["O", 0.085, 0.3657, 0.1693], ["O", 0.5196, 0.2389, 0.3504], ["Al", 0.4308, 0.8685, 0.3906], ["O", 0.9836, 0.3991, 0.7456], ["O", 0.5926, 0.5157, 0.0167], ["Ga", 0.1935, 0.62, 0.9461], ["O", 0.656, 0.0687, 0.4866], ["Ga", 0.8337, 0.3559, 0.7017], ["Al", 0.6505, 0.9216, 0.5391], ["O", 0.5036, 0.8866, 0.5294], ["O", 0.7311, 0.0748, 0.9715], ["O", 0.2904, 0.8451, 0.8792], ["O", 0.9042, 0.0562, 0.7811], ["Ga", 0.9179, 0.483, 0.8782], ["Ga", 0.7003, 0.9235, 0.0522], ["O", 0.4694, 0.4925, 0.6837], ["O", 0.3002, 0.6112, 0.4833], ["O", 0.8273, 0.8526, 0.129], ["O", 0.0877, 0.809, 0.4886], ["O", 0.1405, 0.0057, 0.88], ["O", 0.7737, 0.39, 0.8488], ["O", 0.8537, 0.2282, 0.6061], ["Al", 0.1558, 0.147, 0.3467], ["Ga", 0.4742, 0.2697, 0.5084], ["O", 0.6692, 0.4389, 0.3542], ["O", 0.2354, 0.3816, 0.754], ["O", 0.8881, 0.6183, 0.7927], ["O", 0.4619, 0.9482, 0.738], ["O", 0.1638, 0.606, 0.1044], ["O", 0.0001, 0.0192, 0.546], ["Ga", 0.1583, 0.9552, 0.5153], ["O", 0.683, 0.6539, 0.2152], ["Ga", 0.7159, 0.4202, 0.0085], ["Al", 0.4436, 0.8312, 0.8523], ["Ga", 0.6361, 0.7094, 0.3575], ["O", 0.6795, 0.8665, 0.3954], ["Ga", 0.152, 0.3362, 0.8923], ["O", 0.3393, 0.3475, 0.5103], ["O", 0.3308, 0.542, 0.9137], ["Al", 0.1078, 0.4502, 0.6685], ["O", 0.2742, 0.2275, 0.2835], ["O", 0.4578, 0.952, 0.9584], ["O", 0.4393, 0.9873, 0.2896], ["O", 0.8975, 0.2012, 0.1416], ["O", 0.6726, 0.3077, 0.125], ["O", 0.6184, 0.3191, 0.5605], ["O", 0.5752, 0.8384, 0.1204], ["Ga", 0.4164, 0.1512, 0.2626], ["O", 0.0152, 0.2119, 0.3884], ["Al", 0.9728, 0.7134, 0.4481], ["Al", 0.0453, 0.1121, 0.8201], ["Al", 0.0989, 0.6957, 0.2201], ["Ga", 0.2479, 0.4674, 0.4511], ["O", 0.7598, 0.2045, 0.3296], ["O", 0.1121, 0.7172, 0.8535], ["O", 0.6363, 0.1293, 0.7382], ["Al", 0.3762, 0.8704, 0.6263], ["Ga", 0.3922, 0.2415, 0.0003], ["O", 0.2448, 0.7441, 0.2766], ["Al", 0.2077, 0.7229, 0.4342], ["O", 0.7814, 0.4766, 0.6052], ["O", 0.4005, 0.3709, 0.1189], ["Al", 0.9151, 0.8793, 0.2524], ["O", 0.2827, 0.4846, 0.292], ["O", 0.2292, 0.9227, 0.6651], ["O", 0.1825, 0.9934, 0.3504], ["Al", 0.666, 0.4625, 0.5009], ["Ga", 0.0221, 0.4998, 0.1034], ["O", 0.7392, 0.6784, 0.0045], ["Al", 0.5805, 0.6771, 0.0771], ["O", 0.4549, 0.1347, 0.109], ["O", 0.1342, 0.3729, 0.5403], ["Ga", 0.6993, 0.1789, 0.5925], ["O", 0.7165, 0.8792, 0.8863], ["O", 0.226, 0.2733, 0.0229], ["Ga", 0.745, 0.1655, 0.0988], ["O", 0.9555, 0.6357, 0.1604], ["Ga", 0.4562, 0.9568, 0.1194], ["O", 0.0813, 0.4811, 0.9353], ["O", 0.3056, 0.8468, 0.4789], ["O", 0.3542, 0.1331, 0.877], ["Al", 0.0141, 0.6904, 0.725], ["O", 0.436, 0.6166, 0.1209], ["O", 0.6706, 0.0438, 0.1809], ["Ga", 0.4659, 0.1051, 0.76], ["Al", 0.1653, 0.9611, 0.2003], ["O", 0.0792, 0.6304, 0.3676], ["O", 0.6204, 0.6166, 0.5065], ["O", 0.4751, 0.7307, 0.3347], ["Ga", 0.3609, 0.6311, 0.2613], ["O", 0.4504, 0.3589, 0.901], ["O", 0.0305, 0.228, 0.9243], ["O", 0.7551, 0.9276, 0.6518], ["O", 0.5338, 0.7227, 0.9192], ["O", 0.1067, 0.1935, 0.6979], ["Ga", 0.0537, 0.2204, 0.0874]]}, "structure_after_r2scan": {"lattice_angstrom": [[11.213, 0.026, 0.28], [0.026, 11.573, 0.328], [0.28, 0.328, 11.357]], "sites_fractional": [["O", 0.001, 0.8354, 0.7341], ["O", 0.8998, 0.6851, 0.5869], ["O", 0.6694, 0.6858, 0.7404], ["O", 0.88, 0.0134, 0.3162], ["Al", 0.4014, 0.4352, 0.7779], ["O", 0.3919, 0.1663, 0.6272], ["Al", 0.9172, 0.1629, 0.2875], ["O", 0.0864, 0.1112, 0.2], ["Al", 0.8167, 0.6975, 0.1378], ["O", 0.412, 0.74, 0.7155], ["O", 0.1961, 0.1487, 0.498], ["O", 0.8743, 0.4733, 0.0357], ["Ga", 0.7135, 0.045, 0.3451], ["O", 0.8589, 0.7532, 0.3514], ["Al", 0.6591, 0.3186, 0.3029], ["O", 0.1172, 0.6018, 0.6298], ["Al", 0.6776, 0.7429, 0.8809], ["Al", 0.1455, 0.8568, 0.803], ["Al", 0.2774, 0.986, 0.9425], ["Al", 0.2476, 0.2447, 0.5993], ["Ga", 0.0217, 0.1785, 0.5528], ["Ga", 0.5312, 0.6543, 0.6557], ["Ga", 0.7383, 0.0328, 0.8298], ["Ga", 0.2582, 0.3644, 0.1722], ["O", 0.2662, 0.9722, 0.1012], ["Al", 0.4518, 0.5079, 0.0219], ["Ga", 0.9072, 0.9419, 0.6653], ["O", 0.0534, 0.8496, 0.2103], ["Al", 0.7892, 0.6134, 0.6712], ["O", 0.0856, 0.3685, 0.1656], ["O", 0.5254, 0.2305, 0.3466], ["Al", 0.4324, 0.868, 0.3897], ["O", 0.9919, 0.4029, 0.7353], ["O", 0.5947, 0.5026, 0.9623], ["Ga", 0.2046, 0.6075, 0.9292], ["O", 0.6505, 0.0774, 0.4988], ["Ga", 0.8387, 0.3539, 0.7065], ["Al", 0.6441, 0.9283, 0.5458], ["O", 0.4964, 0.8908, 0.5285], ["O", 0.734, 0.0867, 0.9806], ["O", 0.2768, 0.8388, 0.8901], ["O", 0.9002, 0.0554, 0.7822], ["Ga", 0.9292, 0.473, 0.8768], ["Ga", 0.7049, 0.9398, 0.0666], ["O", 0.4983, 0.4976, 0.6612], ["O", 0.3123, 0.5992, 0.4506], ["O", 0.8277, 0.8545, 0.134], ["O", 0.0797, 0.8031, 0.4805], ["O", 0.123, 0.9923, 0.8811], ["O", 0.7966, 0.3651, 0.8654], ["O", 0.8567, 0.2306, 0.6119], ["Al", 0.1597, 0.15, 0.347], ["Ga", 0.4793, 0.2497, 0.5051], ["O", 0.6404, 0.4377, 0.3858], ["O", 0.2444, 0.3882, 0.7409], ["O", 0.8889, 0.6076, 0.7935], ["O", 0.4518, 0.9458, 0.7368], ["O", 0.1676, 0.6076, 0.0901], ["O", 0.0009, 0.0185, 0.5519], ["Ga", 0.1505, 0.9414, 0.5145], ["O", 0.6834, 0.6648, 0.223], ["Ga", 0.7194, 0.4225, 0.0068], ["Al", 0.4341, 0.8352, 0.8586], ["Ga", 0.6568, 0.7235, 0.3689], ["O", 0.6801, 0.8839, 0.4001], ["Ga", 0.1596, 0.3303, 0.8786], ["O", 0.3534, 0.3463, 0.5118], ["O", 0.3512, 0.532, 0.898], ["Al", 0.1188, 0.4563, 0.6539], ["O", 0.2795, 0.2277, 0.2712], ["O", 0.4437, 0.955, 0.9547], ["O", 0.4306, 0.9904, 0.2866], ["O", 0.8983, 0.2083, 0.1364], ["O", 0.6757, 0.3216, 0.1395], ["O", 0.6082, 0.3062, 0.5767], ["O", 0.5698, 0.858, 0.1267], ["Ga", 0.4262, 0.1532, 0.2549], ["O", 0.0153, 0.2125, 0.3883], ["Al", 0.9674, 0.7053, 0.4469], ["Al", 0.0416, 0.1098, 0.8207], ["Al", 0.1069, 0.6957, 0.2131], ["Ga", 0.2582, 0.4522, 0.4341], ["O", 0.7695, 0.2113, 0.3356], ["O", 0.1186, 0.7004, 0.8345], ["O", 0.6287, 0.122, 0.748], ["Al", 0.3692, 0.8677, 0.6289], ["Ga", 0.392, 0.2391, 0.983], ["O", 0.2509, 0.7406, 0.269], ["Al", 0.205, 0.7141, 0.4315], ["O", 0.7593, 0.4726, 0.6273], ["O", 0.4041, 0.3741, 0.0872], ["Al", 0.9034, 0.8761, 0.2626], ["O", 0.2892, 0.4766, 0.2757], ["O", 0.2191, 0.9147, 0.6644], ["O", 0.1808, 0.996, 0.3558], ["Al", 0.6281, 0.4637, 0.5372], ["Ga", 0.0235, 0.5049, 0.1012], ["O", 0.7303, 0.6843, 0.0134], ["Al", 0.5807, 0.7065, 0.0966], ["O", 0.458, 0.1374, 0.0973], ["O", 0.1391, 0.3749, 0.5313], ["Ga", 0.7017, 0.1784, 0.6033], ["O", 0.7178, 0.8881, 0.9007], ["O", 0.2252, 0.2739, 0.0188], ["Ga", 0.7424, 0.1793, 0.1037], ["O", 0.9593, 0.6401, 0.1605], ["Ga", 0.4426, 0.967, 0.1148], ["O", 0.0916, 0.4729, 0.9288], ["O", 0.3021, 0.8313, 0.4809], ["O", 0.3275, 0.1258, 0.8756], ["Al", 0.014, 0.6842, 0.7124], ["O", 0.4555, 0.6126, 0.1329], ["O", 0.6716, 0.0558, 0.1922], ["Ga", 0.4537, 0.1019, 0.7651], ["Al", 0.1536, 0.9657, 0.2108], ["O", 0.0778, 0.6296, 0.3643], ["O", 0.6351, 0.6338, 0.5185], ["O", 0.4883, 0.7378, 0.3374], ["Ga", 0.374, 0.6293, 0.2806], ["O", 0.4569, 0.3123, 0.848], ["O", 0.0364, 0.2241, 0.9196], ["O", 0.7485, 0.9236, 0.6541], ["O", 0.5273, 0.7357, 0.9346], ["O", 0.1091, 0.192, 0.6957], ["Ga", 0.0591, 0.2272, 0.0837]]}, "run_times": ["r²SCAN and HSE06 on the channel's crystal in our DFT code (8 atoms): 8 s on 16 vCPUs (Intel Xeon).", "melt, quench and vibrations of the glass with PET-MAD, 6 runs (125 atoms): 2,563 to 3,198 s each on 4 vCPUs (AMD EPYC).", "r²SCAN relaxation of the glass in our DFT code, 6 runs (125 atoms): 83 to 258 s each on 16 vCPUs (AMD EPYC).", "levels of the glass in our DFT code, once with HSE06 and twice with dielectric-dependent PBE0, 6 runs (125 atoms): 264 to 330 s each on 16 vCPUs (AMD EPYC).", "melt and quench of the insulator on the channel with PET-MAD, 10 runs (295 atoms): 912 to 1,939 s each on 16 vCPUs (AMD EPYC, Intel Xeon).", "r²SCAN relaxation of the stack in our DFT code, 10 runs (391 atoms): 160 to 506 s each on 16 vCPUs (AMD EPYC, Intel Xeon)."]}